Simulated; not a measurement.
{"material": "amorphous Al₀.₅Sn₀.₅O₁.₀₇N₀.₄₆ on GaN", "family": "amorphous insulators on GaN and silicon carbide", "design": {"channel": "GaN", "host": "Al", "guest": "Sn", "share": 0.5, "nitrogen": 0.3}, "what": "one cell of amorphous Al₀.₅Sn₀.₅O₁.₀₇N₀.₄₆", "formula": "Al24Sn24N22O51", "method": "Quenched from the melt with the learned potential PET-MAD, which also gave the vibrations, and relaxed with its cell in r²SCAN (our DFT code). The gap with vibrations is from one snapshot, so its difference from the gap at rest is noisy. A gap is at Γ. It passes over one filled level for every 20 anions, and up to as many empty ones that are spread over fewer than ten atoms. The optical permittivity is from r²SCAN in VASP.", "check_against_measurements": {"summary": "Barriers for holes were compared with 18 photoemission values from three groups, mostly of simple oxides on GaN. A change of insulator within one group's values was 0.63 eV off, against 1.03 eV for predicting no change, but among the metal oxides alone it was hardly better than predicting no change. Barriers for electrons failed the same check (1.6 eV off, no better than no change), and oxynitrides, the interface's own dipole and the other properties are unchecked.", "properties": {"barrier for holes": {"bar": "missed, with an error in a change of 0.63 eV, where 0.5 was allowed and predicting no change gives 1.03", "least_change_taken_as_resolved": "0.65 eV"}}, "failed": {"barrier for electrons": "an error in a change of 1.63 eV, against a bar of 0.50 and 1.60 for predicting no change"}}, "caveats": ["By our own rule, a cell is partly crystallised if its cations' strongest Bragg peak is over half a perfect crystal's. Glassy ones have 0.15 to 0.4 of it, and some lie between.", "The hybrid's gaps of these glasses can miss those of real films by about 2 eV either way. Silica's is 9.9 eV against a measured 8.9 (Afanas'ev and Stesmans, 2000), and MgO's barriers on GaN are 2.3 eV for holes and 0.1 for electrons, against a measured 1.2 and 2.8 (Supardan and colleagues, 2019)."], "caution": "Some of these results are doubtful; see the notes after them.", "quench_ps": 14.4, "partly_crystallised": false, "density_g_cm3": 4.835, "optical_permittivity_zz": 4.129, "gap_ev": {"r2scan": 1.467, "hse06": 2.301, "dielectric_dependent_pbe0": 2.964, "dielectric_dependent_pbe0_with_vibrations": 2.954}, "cations": {"Al": {"anions_around": 4.5, "median_bond_angstrom": 1.844}, "Sn": {"anions_around": 5.0, "median_bond_angstrom": 2.073}}, "largest_force_left_ev_angstrom": 0.039, "structure_from_learned_potential": {"lattice_angstrom": [[11.688, 0.0, 0.0], [0.0, 11.688, 0.0], [0.0, 0.0, 11.688]], "sites_fractional": [["O", 0.0001, 0.532, 0.4459], ["Al", 0.2733, 0.5701, 0.2404], ["Sn", 0.5394, 0.1835, 0.2442], ["Al", 0.4103, 0.9324, 0.274], ["Sn", 0.9974, 0.1508, 0.0451], ["O", 0.8825, 0.0551, 0.7485], ["O", 0.2777, 0.1688, 0.5405], ["O", 0.4394, 0.2682, 0.3849], ["O", 0.0885, 0.8265, 0.6581], ["Sn", 0.3472, 0.4881, 0.5197], ["N", 0.9081, 0.8705, 0.5496], ["Sn", 0.9031, 0.8622, 0.0058], ["O", 0.3053, 0.4304, 0.2085], ["N", 0.5403, 0.8686, 0.198], ["Sn", 0.6805, 0.0759, 0.0044], ["Al", 0.8427, 0.193, 0.8359], ["O", 0.7491, 0.3162, 0.9481], ["Al", 0.8692, 0.3143, 0.5761], ["N", 0.8283, 0.1633, 0.5282], ["Sn", 0.7383, 0.9511, 0.7759], ["N", 0.1765, 0.1255, 0.9938], ["N", 0.6509, 0.9368, 0.6134], ["N", 0.4606, 0.7825, 0.9169], ["O", 0.213, 0.3872, 0.5363], ["O", 0.9484, 0.6357, 0.6671], ["N", 0.5209, 0.4822, 0.5264], ["Sn", 0.07, 0.6251, 0.0499], ["O", 0.3926, 0.8088, 0.3645], ["Sn", 0.3128, 0.7356, 0.0039], ["N", 0.9156, 0.6982, 0.0553], ["O", 0.7041, 0.486, 0.3752], ["O", 0.6135, 0.715, 0.3993], ["Sn", 0.8423, 0.2054, 0.312], ["O", 0.8171, 0.4622, 0.5673], ["O", 0.7229, 0.6598, 0.5666], ["O", 0.4195, 0.2296, 0.1147], ["N", 0.1242, 0.5919, 0.2105], ["O", 0.2141, 0.6058, 0.9492], ["Al", 0.2347, 0.0244, 0.579], ["Sn", 0.4464, 0.4104, 0.13], ["O", 0.456, 0.0594, 0.343], ["O", 0.2727, 0.9161, 0.9311], ["Sn", 0.8794, 0.3806, 0.0454], ["Al", 0.9371, 0.9336, 0.2511], ["Al", 0.4121, 0.4304, 0.8738], ["Sn", 0.0791, 0.5086, 0.5967], ["Al", 0.4905, 0.9173, 0.631], ["Al", 0.8085, 0.5804, 0.6661], ["Sn", 0.1799, 0.9618, 0.0763], ["O", 0.2659, 0.7501, 0.7939], ["O", 0.7896, 0.4934, 0.1428], ["O", 0.3246, 0.5955, 0.3828], ["O", 0.2168, 0.9994, 0.7347], ["Al", 0.22, 0.1172, 0.8307], ["O", 0.1218, 0.7052, 0.4637], ["N", 0.733, 0.9024, 0.9537], ["Sn", 0.5185, 0.1671, 0.7602], ["Al", 0.6834, 0.9383, 0.24], ["O", 0.0216, 0.8427, 0.8581], ["O", 0.6563, 0.6846, 0.1273], ["N", 0.2865, 0.3533, 0.936], ["N", 0.6726, 0.0871, 0.1765], ["Al", 0.6298, 0.5834, 0.4707], ["Al", 0.8066, 0.6913, 0.1716], ["O", 0.8504, 0.0966, 0.9647], ["Al", 0.41, 0.1358, 0.4747], ["Al", 0.4192, 0.7132, 0.7759], ["N", 0.6669, 0.2134, 0.373], ["O", 0.3926, 0.9941, 0.5497], ["O", 0.4532, 0.773, 0.6431], ["O", 0.202, 0.9046, 0.491], ["Sn", 0.1192, 0.3648, 0.872], ["O", 0.8848, 0.3403, 0.406], ["Sn", 0.5742, 0.3274, 0.4743], ["O", 0.8021, 0.2972, 0.7232], ["Al", 0.2346, 0.5979, 0.7809], ["Al", 0.4162, 0.9657, 0.8999], ["N", 0.5133, 0.339, 0.7876], ["Sn", 0.7394, 0.8219, 0.5073], ["Sn", 0.5937, 0.8198, 0.0296], ["O", 0.4778, 0.9865, 0.7635], ["O", 0.8089, 0.7989, 0.7519], ["Al", 0.3144, 0.2162, 0.0054], ["O", 0.729, 0.5426, 0.7847], ["Al", 0.1531, 0.2501, 0.5953], ["Al", 0.1622, 0.8644, 0.7877], ["O", 0.2999, 0.9714, 0.1872], ["Al", 0.0609, 0.84, 0.4975], ["N", 0.0063, 0.9772, 0.1064], ["Al", 0.668, 0.4703, 0.2254], ["O", 0.5306, 0.5356, 0.2431], ["O", 0.0184, 0.8403, 0.338], ["N", 0.1223, 0.4963, 0.7626], ["O", 0.0218, 0.4682, 0.9997], ["Sn", 0.513, 0.7052, 0.2576], ["O", 0.3702, 0.1264, 0.8816], ["O", 0.177, 0.2336, 0.7485], ["Sn", 0.2903, 0.7453, 0.4901], ["O", 0.8592, 0.6305, 0.3111], ["O", 0.0183, 0.3312, 0.6021], ["O", 0.4992, 0.4757, 0.9878], ["N", 0.9756, 0.2683, 0.9099], ["Sn", 0.6782, 0.3887, 0.8115], ["N", 0.6737, 0.1187, 0.8309], ["O", 0.6923, 0.9501, 0.3925], ["N", 0.9207, 0.2564, 0.1624], ["Al", 0.8568, 0.4882, 0.4125], ["O", 0.1657, 0.7876, 0.0731], ["O", 0.5974, 0.3415, 0.1874], ["Al", 0.953, 0.7833, 0.7141], ["O", 0.3874, 0.5648, 0.7997], ["O", 0.5222, 0.9913, 0.0006], ["O", 0.3655, 0.6696, 0.1577], ["Sn", 0.6749, 0.0866, 0.5055], ["O", 0.9193, 0.0569, 0.3326], ["Sn", 0.9339, 0.0435, 0.582], ["Sn", 0.0284, 0.6632, 0.3273], ["N", 0.5377, 0.1792, 0.5786], ["O", 0.0906, 0.0993, 0.5686], ["N", 0.81, 0.8572, 0.1936], ["N", 0.2594, 0.6109, 0.6093]]}, "structure_after_r2scan": {"lattice_angstrom": [[11.639, -0.071, 0.151], [-0.071, 11.809, 0.044], [0.151, 0.044, 11.547]], "sites_fractional": [["O", 0.0, 0.5345, 0.4471], ["Al", 0.2725, 0.5679, 0.2416], ["Sn", 0.5409, 0.1849, 0.2413], ["Al", 0.41, 0.9323, 0.2739], ["Sn", 0.9975, 0.1473, 0.0435], ["O", 0.8828, 0.0569, 0.7395], ["O", 0.2791, 0.1697, 0.5395], ["O", 0.4427, 0.2679, 0.3823], ["O", 0.0894, 0.8271, 0.6559], ["Sn", 0.3474, 0.4906, 0.5197], ["N", 0.909, 0.8721, 0.547], ["Sn", 0.903, 0.8631, 0.0074], ["O", 0.3044, 0.4293, 0.2125], ["N", 0.5397, 0.8652, 0.1979], ["Sn", 0.6796, 0.0732, 0.0032], ["Al", 0.8445, 0.1899, 0.8331], ["O", 0.7463, 0.3106, 0.9537], ["Al", 0.8699, 0.3167, 0.5763], ["N", 0.8272, 0.1671, 0.5231], ["Sn", 0.7396, 0.9526, 0.7739], ["N", 0.1774, 0.1246, 0.9944], ["N", 0.6513, 0.9377, 0.6139], ["N", 0.4595, 0.7824, 0.9159], ["O", 0.2146, 0.3873, 0.5346], ["O", 0.9479, 0.6382, 0.6692], ["N", 0.5198, 0.48, 0.5292], ["Sn", 0.0663, 0.621, 0.0518], ["O", 0.3933, 0.8092, 0.3658], ["Sn", 0.31, 0.7344, 0.0054], ["N", 0.9167, 0.7006, 0.0593], ["O", 0.703, 0.4843, 0.3777], ["O", 0.6122, 0.7129, 0.4012], ["Sn", 0.8479, 0.2056, 0.3203], ["O", 0.816, 0.4633, 0.5707], ["O", 0.7233, 0.6592, 0.568], ["O", 0.4197, 0.2309, 0.1128], ["N", 0.1234, 0.5882, 0.2116], ["O", 0.2122, 0.6055, 0.9497], ["Al", 0.2341, 0.0257, 0.5762], ["Sn", 0.4463, 0.4103, 0.1304], ["O", 0.4559, 0.0596, 0.3405], ["O", 0.2713, 0.9169, 0.9286], ["Sn", 0.8796, 0.3736, 0.0471], ["Al", 0.937, 0.9351, 0.2538], ["Al", 0.4131, 0.4323, 0.8718], ["Sn", 0.0798, 0.5074, 0.5973], ["Al", 0.4893, 0.9188, 0.6297], ["Al", 0.8083, 0.5816, 0.6686], ["Sn", 0.1802, 0.961, 0.0773], ["O", 0.2638, 0.7501, 0.7928], ["O", 0.7946, 0.4848, 0.1467], ["O", 0.3281, 0.5975, 0.382], ["O", 0.2149, 0.0003, 0.7334], ["Al", 0.2211, 0.1168, 0.8295], ["O", 0.1229, 0.7087, 0.4612], ["N", 0.7333, 0.9021, 0.9535], ["Sn", 0.5194, 0.1677, 0.762], ["Al", 0.68, 0.9388, 0.2399], ["O", 0.0178, 0.8449, 0.8571], ["O", 0.6592, 0.6855, 0.128], ["N", 0.2867, 0.3537, 0.9362], ["N", 0.6702, 0.0847, 0.1752], ["Al", 0.6296, 0.583, 0.4735], ["Al", 0.806, 0.6992, 0.1771], ["O", 0.8523, 0.0923, 0.9615], ["Al", 0.4118, 0.1366, 0.4738], ["Al", 0.4179, 0.7142, 0.7744], ["N", 0.6684, 0.214, 0.3694], ["O", 0.3933, 0.9963, 0.5494], ["O", 0.4503, 0.7752, 0.6386], ["O", 0.2044, 0.9072, 0.487], ["Sn", 0.1208, 0.363, 0.8729], ["O", 0.8859, 0.3451, 0.4067], ["Sn", 0.5759, 0.3283, 0.4725], ["O", 0.8031, 0.296, 0.7242], ["Al", 0.2323, 0.5978, 0.7816], ["Al", 0.416, 0.9642, 0.9001], ["N", 0.5166, 0.3381, 0.7902], ["Sn", 0.7387, 0.8221, 0.5078], ["Sn", 0.5928, 0.8176, 0.0281], ["O", 0.4781, 0.9864, 0.7628], ["O", 0.8053, 0.8004, 0.7485], ["Al", 0.3146, 0.2173, 0.0045], ["O", 0.7314, 0.5406, 0.7922], ["Al", 0.154, 0.25, 0.5939], ["Al", 0.1615, 0.8646, 0.7868], ["O", 0.299, 0.9684, 0.1884], ["Al", 0.0632, 0.8419, 0.4941], ["N", 0.0064, 0.9771, 0.1062], ["Al", 0.668, 0.4703, 0.2262], ["O", 0.5311, 0.5355, 0.2439], ["O", 0.0198, 0.8402, 0.3348], ["N", 0.1202, 0.4951, 0.7643], ["O", 0.021, 0.4654, 0.0021], ["Sn", 0.5106, 0.7033, 0.2604], ["O", 0.3716, 0.1277, 0.8792], ["O", 0.177, 0.2325, 0.7481], ["Sn", 0.2897, 0.7469, 0.4934], ["O", 0.8576, 0.6332, 0.3148], ["O", 0.0191, 0.33, 0.6015], ["O", 0.4991, 0.4783, 0.986], ["N", 0.9747, 0.2669, 0.9104], ["Sn", 0.6806, 0.3867, 0.817], ["N", 0.6748, 0.1172, 0.8294], ["O", 0.6903, 0.951, 0.3928], ["N", 0.9222, 0.2502, 0.1642], ["Al", 0.8565, 0.4906, 0.4136], ["O", 0.1637, 0.788, 0.0757], ["O", 0.5964, 0.3436, 0.1865], ["Al", 0.9514, 0.7853, 0.7123], ["O", 0.3865, 0.5663, 0.7974], ["O", 0.5205, 0.9885, 0.0003], ["O", 0.3658, 0.6671, 0.157], ["Sn", 0.6725, 0.0876, 0.5043], ["O", 0.9253, 0.0555, 0.3412], ["Sn", 0.9334, 0.0454, 0.5674], ["Sn", 0.0287, 0.6656, 0.3273], ["N", 0.537, 0.1805, 0.5789], ["O", 0.0911, 0.1004, 0.5649], ["N", 0.8095, 0.8604, 0.1974], ["N", 0.2553, 0.6103, 0.609]]}, "notes_on_the_results": {"known_limit": "Against 12 measured cases on GaN and SiC, ten of this method's conduction edges were within about 0.8 eV, as often high as low. MgO's was about 3 eV too low, and that of an oxide of Al and Ti 1.5 eV too high. So a change in the barrier for electrons between insulators was no better than predicting none. "}, "run_times": ["r²SCAN and HSE06 on the channel's crystal in our DFT code (4 atoms): 11 s on 16 vCPUs (Intel Xeon).", "melt, quench and vibrations of the glass with PET-MAD, 6 runs (121 atoms): 2,800 to 3,407 s each on 4 vCPUs (AMD EPYC).", "r²SCAN relaxation of the glass in our DFT code, 6 runs (121 atoms): 227 to 427 s each on 16 vCPUs (AMD EPYC).", "levels of the glass in our DFT code, once with HSE06 and twice with dielectric-dependent PBE0, 6 runs (121 atoms): 263 to 874 s each on 16 vCPUs (AMD EPYC, Intel Xeon).", "melt and quench of the insulator on the channel with PET-MAD, 10 runs (302 atoms): 871 to 1,861 s each on 16 vCPUs (AMD EPYC, Intel Xeon).", "r²SCAN relaxation of the stack in our DFT code, 10 runs (392 atoms): 388 to 1,066 s each on 16 vCPUs (AMD EPYC, Intel Xeon)."]}